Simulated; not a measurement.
{"formula": "In3AlAs4", "space_group": "P-43m", "property": "a dopant's or impurity's charge states, levels and formation energy", "of": {"defect": "Li on Al's site"}, "series": ["Guests on Al's site in In3AlAs4 (P-43m)", "Li on Al's site in different crystals"], "results": {"r²SCAN+rVV10": {"method": {"name": "r²SCAN+rVV10 supercell at one k-point, searched from several starting structures in PBEsol, corrected for its size, and set against HSE06's band edges", "program": "VASP 6.6.1 for the supercells and the alignment of the band edges, and our DFT code for the host's permittivities, gap in HSE06 and competing phases, with our own scripts for the search, the relaxations and the size correction", "known_error": "As it's run here, against 16 measured levels of s and p elements on a site (12 in Si or Ge), this method was 0.09 eV off on average, or 7% of the gap (34% at worst), where guessing mid-gap is 31% off. That passed our mark. It gave no value for 2 more. The tests of the method as it's run here weren't blind: the calculation, and our rules for which values count, were refined after results on those cases had been seen, though nothing was fitted to them. Localised holes have come out as much as 0.8 eV too deep, which for Zn in Ga₂O₃ was 108% of the measured depth. Formation energies were checked only for 8 interstitial 3d metals in Si, and were 0.43 eV (16%) from measured ones on average, and mostly too low.", "formation_energies": "They are VASP's, all raised by 0.01 eV, which is our DFT code's difference from it on single points at a charge of −2, each with its own elements. That is because VASP's PAW files here are lighter."}, "values": {"host_band_gap_in_HSE06_eV": 1.04, "stable_charges": [-1, -2], "further_charges_may_be_stable": true, "transition_levels": [{"charges": "-1/-2", "above_valence_band_eV": null, "below_conduction_band_eV": null}], "formation_energy_with_fermi_level_at_valence_band_top_eV": {"-1": null, "-2": 2.47}, "formation_energy_with_fermi_level_in_mid_gap_eV": 1.43, "unpaired_electrons": {"-1": 1, "-2": 0}}, "bader_charges": {"method": "Bader's partition of r²SCAN+rVV10's density in our DFT code, on VASP's structures and spins, in units of e. They are usually much smaller than formal charges.", "by_the_cell's_charge": {"−2": {"guest": 0.85, "atom_that_it_replaces": 2.08, "nearest_neighbours": [{"element": "As", "count": 4, "mean_charge": -0.94, "in_the_perfect_crystal": -1.15}]}}}, "second_code": {"method": "Our DFT code repeated the stable states in r²SCAN+rVV10 as single points on VASP's structures and spins, with its own PAW files and its own energies of the elements. It then searched each for a lower electronic state, with the spin free and the atoms held. The structures, the band edges, any change in a larger supercell and any hydrogen-like estimate are taken from the first calculation, so those aren't checked. For a localised carrier only the closed shell at its structure was repeated, since its energy is taken from that.", "formation_energy_from_the_elements_in_mid_gap": {"VASP_eV": 1.49, "dft_eV": 1.5, "difference_as_percent": 0.9}, "search_by_charge": {"−2": "It found no state more than 0.05 eV lower."}}}, "HSE06": {"method": {"name": "HSE06 supercell at one k-point, with the atoms relaxed from where r²SCAN+rVV10 left them after a search in PBEsol, and corrected for its size", "program": "Our DFT code, after the semilocal runs in VASP 6.6.1, with our own scripts for the search, the relaxations and the size correction", "known_error": "As it's run here, against 18 measured levels of s and p elements on a site (13 in Si or Ge), this method was 0.08 eV off on average, or 9% of the gap (36% at worst), and mostly too high, where guessing mid-gap is 32% off. That passed our mark. The tests of the method as it's run here weren't blind: the calculation, and our rules for which values count, were refined after results on those cases had been seen, though nothing was fitted to them. It usually binds a localised hole less deeply than the study in r²SCAN does."}, "values": {"host_band_gap_eV": 1.04, "stable_charges": [0, -1, -2], "further_charges_may_be_stable": true, "transition_levels": [{"charges": "0/-1", "above_valence_band_eV": null, "below_conduction_band_eV": null}, {"charges": "-1/-2", "above_valence_band_eV": 0.18, "below_conduction_band_eV": 0.86}], "capture_of_a_carrier": {"charge_before": -1, "captures": "electron", "zero_phonon_line_eV": 0.86, "relaxation_energy_eV": 0.33, "mean_phonon_energy_meV": 25, "huang_rhys_factor": 13.5, "classical_barrier_to_nonradiative_capture_eV": 0.21, "emission_peak_if_radiative_eV": 0.53}}}, "DD-RSH-CAM": {"method": {"name": "DD-RSH-CAM supercell at one k-point, with the atoms relaxed from where r²SCAN+rVV10 left them after a search in PBEsol, and corrected for its size", "program": "Our DFT code, after the semilocal runs in VASP 6.6.1, with our own scripts for the search, the relaxations and the size correction", "known_error": "As it's run here, against 16 measured levels of s and p elements on a site (13 in Si or Ge), this method was 0.10 eV off on average, or 10% of the gap (42% at worst), and mostly too high, where guessing mid-gap is 31% off. That passed our mark. It gave no value for 2 more. The tests of the method as it's run here weren't blind: the calculation, and our rules for which values count, were refined after results on those cases had been seen, though nothing was fitted to them. Localised holes have come out over 1 eV too deep, which for Li in MgO is over 150% of the measured depth."}, "values": {"host_band_gap_eV": 1.15, "stable_charges": [0, -1, -2], "further_charges_may_be_stable": true, "transition_levels": [{"charges": "0/-1", "above_valence_band_eV": null, "below_conduction_band_eV": null}, {"charges": "-1/-2", "above_valence_band_eV": 0.21, "below_conduction_band_eV": 0.94}], "capture_of_a_carrier": {"charge_before": -1, "captures": "electron", "zero_phonon_line_eV": 0.94, "relaxation_energy_eV": 0.35, "mean_phonon_energy_meV": 24, "huang_rhys_factor": 14.3, "classical_barrier_to_nonradiative_capture_eV": 0.26, "emission_peak_if_radiative_eV": 0.6, "emission_width_at_300_K_eV": 0.33}}}}, "formation_energy_from_the_elements_in_mid_gap": {"about": "The guest comes from its element at 0 K, and any atom that it replaces returns to its own, so no compound limits their chemical potentials. The Fermi level is in the middle of HSE06's gap, and each method has its own lowest charge there. The elements have r²SCAN's structures and magnetic orders in each method, but for weak moments and moves worth under 0.05 eV, and any change that r²SCAN found in a larger supercell is added in each. Unless it's noted otherwise, the r²SCAN and rev-vdW-DF2 values are VASP's, shifted by our DFT code's difference from it on single points in r²SCAN. The HSE06 value comes from the same code and supercells as its levels, with no dispersion forces. The rev-vdW-DF2 value comes from single points in VASP on r²SCAN's structures and spins, at each charge within 0.5 eV of the lowest in r²SCAN. HSE06's and rev-vdW-DF2's formation energies haven't been checked against measurements.", "r²SCAN+rVV10": {"program": "VASP, shifted towards our DFT code", "charge": -2, "energy_eV": 1.5}, "HSE06": {"program": "our DFT code", "charge": -2, "energy_eV": 1.66, "by_charge_with_fermi_level_at_valence_band_top_eV": {"−1": 2.52, "−2": 2.7}}, "rev-vdW-DF2": {"program": "VASP, shifted towards our DFT code", "charge": -2, "energy_eV": 1.36}, "agreement": {"on_the_sign": "they agree", "spread_eV": 0.3, "spread_as_percent_of_the_mean_size": 20}}, "explaining_quantities": {"about": "These are for the first supercell, and the charges that came out stable, except those whose energy is only an estimate. Each functional relaxes from the last one's structure, and stops once it's predicted to gain under 8 meV more (16 in r²SCAN, after its first step), so distances may be a few hundredths of an Å off its own minimum, or still the last one's. One k-point can split bonds that should be equal, by as much as 6% for a soft centre in a narrow gap, and so a splitting of that size doesn't show a real distortion. A guest's move off its site may be false too. Orbitals are Kohn–Sham ones at the supercell's one k-point, which misses the band edges, and count from that functional's own valence-band top with no correction for the cell's charge, so they aren't transition levels. The nearest atoms needn't all be bonded.", "host_band_edges_on_r²SCAN+rVV10's_structure_with_the_mean_potentials_aligned": {"r²SCAN+rVV10": {"valence_band_top_eV": 0.0, "conduction_band_bottom_eV": 0.74}, "HSE06": {"valence_band_top_eV": -0.17, "conduction_band_bottom_eV": 0.87}}, "host_static_permittivity_in_r²SCAN_principal_values": [13.6, 13.6, 13.6], "r²SCAN+rVV10": {"moments_and_shares": "within VASP's atomic spheres", "nearest_atoms_of_the_replaced_atom_Å": {"As": [2.48, 2.48, 2.48, 2.48]}, "by_charge": {"-1": {"is_settled": false, "nearest_atoms_Å": {"As": [2.44, 2.46, 2.48, 2.73]}, "guest_off_its_site_Å": 0.05, "largest_move_of_a_host_atom_Å": 0.29, "percent_of_the_trapped_carrier_on_the_guest": 3}, "-2": {"no_atom_moved_in_this_functional": true, "nearest_atoms_Å": {"As": [2.43, 2.45, 2.45, 2.48]}, "guest_off_its_site_Å": 0.03, "largest_move_of_a_host_atom_Å": 0.09, "the_cell's_moment_μB": 0, "highest_filled_orbital": {"eV": -0.23, "percent_on_the_guest": 2}, "lowest_empty_orbital": {"eV": 2.17, "percent_on_the_guest": 0}}}}, "HSE06": {"moments_and_shares": "Hirshfeld's and Voronoi's, in our DFT code", "nearest_atoms_of_the_replaced_atom_Å": {"As": [2.48, 2.48, 2.48, 2.48]}, "by_charge": {"-1": {"no_atom_moved_in_this_functional": true, "nearest_atoms_Å": {"As": [2.44, 2.46, 2.48, 2.73]}, "guest_off_its_site_Å": 0.05, "largest_move_of_a_host_atom_Å": 0.29, "the_cell's_moment_μB": 1, "moment_on_the_guest_μB": 0.04, "highest_filled_orbital": {"eV": -0.34, "percent_on_the_guest": 3}, "lowest_empty_orbital": {"eV": 0.26, "percent_on_the_guest": 7}}, "-2": {"nearest_atoms_Å": {"As": [2.45, 2.47, 2.47, 2.49]}, "guest_off_its_site_Å": 0.02, "largest_move_of_a_host_atom_Å": 0.08, "the_cell's_moment_μB": 0, "highest_filled_orbital": {"eV": -0.28, "percent_on_the_guest": 3}, "lowest_empty_orbital": {"eV": 2.52, "percent_on_the_guest": 0}}}}, "DD-RSH-CAM": {"moments_and_shares": "Hirshfeld's and Voronoi's, in our DFT code", "nearest_atoms_of_the_replaced_atom_Å": {"As": [2.48, 2.48, 2.48, 2.48]}, "by_charge": {"-1": {"no_atom_moved_in_this_functional": true, "nearest_atoms_Å": {"As": [2.44, 2.46, 2.48, 2.73]}, "guest_off_its_site_Å": 0.05, "largest_move_of_a_host_atom_Å": 0.29, "the_cell's_moment_μB": 1, "moment_on_the_guest_μB": 0.04, "highest_filled_orbital": {"percent_on_the_guest": 3}, "lowest_empty_orbital": {"percent_on_the_guest": 7}}, "-2": {"nearest_atoms_Å": {"As": [2.44, 2.46, 2.46, 2.48]}, "guest_off_its_site_Å": 0.02, "largest_move_of_a_host_atom_Å": 0.08, "the_cell's_moment_μB": 0, "highest_filled_orbital": {"eV": -0.26, "percent_on_the_guest": 3}, "lowest_empty_orbital": {"eV": 2.56, "percent_on_the_guest": 1}}}}}, "structure": {"host": {"relaxed_in": "r²SCAN+rVV10", "relaxed_by": "our DFT code", "cell": {"a": 5.973}, "sites": [["In", "3c", 0, 0.5, 0.5], ["Al", "1a", 0, 0, 0], ["As", "4e", 0.2392, 0.2392, 0.2392]], "starting_structure": "an ordered model of a disordered alloy, made by putting other elements into a structure from the Materials Project or the Crystallography Open Database and relaxing it with the learned potential PET-OMat"}, "defect_in_r²SCAN+rVV10": {"supercell_vectors_Å": [[-5.973, -5.973, 5.973], [-5.973, 5.973, 5.973], [-5.973, 0.0, -11.945]], "the_16_nearest_atoms_from_the_guest_by_charge_Å": {"-1, not settled": [["As", -1.43, -1.4, 1.4], ["As", 1.43, 1.44, 1.4], ["As", -1.41, 1.43, -1.45], ["As", 1.57, -1.56, -1.59], ["In", -0.1, -2.93, 2.99], ["In", 0.04, 2.99, 2.95], ["In", 2.95, 0.1, 3.0], ["In", -2.96, 2.99, -0.06], ["In", -3.0, -0.04, 2.96], ["In", -3.02, -2.94, 0.07], ["In", 2.95, 3.02, 0.06], ["In", -3.01, 0.1, -2.98], ["In", -0.07, 3.03, -2.97], ["In", 3.01, -3.0, 0.04], ["In", -0.07, -2.99, -3.04], ["In", 3.02, 0.06, -3.03]], "-2": [["As", -1.41, -1.42, 1.37], ["As", 1.41, 1.44, 1.4], ["As", 1.4, -1.41, -1.45], ["As", -1.41, 1.43, -1.46], ["In", -2.97, -0.07, 2.93], ["In", 2.96, 0.08, 2.95], ["In", -0.09, -2.98, 2.95], ["In", 0.05, 3.0, 2.95], ["In", 2.96, 2.99, 0.03], ["In", -2.97, 2.98, -0.1], ["In", 2.97, -2.98, -0.12], ["In", 2.97, -0.07, -3.0], ["In", -2.97, 0.08, -3.01], ["In", -2.99, -2.99, 0.05], ["In", -0.06, 2.99, -3.01], ["In", 0.08, -2.98, -3.02]]}}}, "notes": {"on all the methods": ["Charges from 0 to −2 were calculated, in a supercell of 48 atoms whose images lie 10.3 Å apart. There, at one mean-value k-point, away from Γ, VASP relaxed twelve defect structures with PBEsol, and then, with r²SCAN+rVV10, the best at each charge that the defect held. A relaxation stops, often at its first step in the second functional, once it is predicted to gain under 4 meV more in the first or 8 meV in the second (16 after its first step), and that gain is counted. One that runs out of steps may have up to 50 meV left. The size correction (after Kumagai and Oba) uses a static permittivity of 13.6. Of the structures in PBEsol, 4 began from random distortions, at a charge of −2. Where PBEsol left other forms near the best there, the lowest few were relaxed in r²SCAN+rVV10 too. That stage found no clearly lower state that is counted.", "Only the nearest neighbours are listed, so longer bonds may be left out.", "Every value leaves out spin–orbit coupling, which in r²SCAN+rVV10 narrows the host's gap by 0.10 eV (14%).", "The host was relaxed with its symmetry kept. On a coarser k-mesh that both codes took, VASP's gap with the supercell's PAW files differs from our DFT code's in HSE06 by −0.013 eV (−1.3%), and in DD-RSH-CAM by −0.074 eV (−6.4%). The conduction-band bottom is set by our DFT code's gap, so depths below it from VASP's cells would change by as much against VASP's own.", "DD-RSH-CAM's share of exact exchange comes from the electronic permittivity in r²SCAN, and wasn't made self-consistent. Fitted to the screening in the random-phase approximation on r²SCAN's bands, its inverse range is 1.17 Å⁻¹.", "The search can still miss a lower structure. In 91 settled defects of a random sample, twelve further random starting structures at each charge that they held lowered the least energy at some Fermi level by over 0.1 eV in 11, in r²SCAN's first supercell. The median of those falls was 0.4 eV (17% of the gap), and the largest 1.9 eV. Counting unstable charges too, 27 of 424 states fell by over 0.1 eV. This record's values include no such further random structures.", "These energies are the first supercell's alone, at one k-point. ", "To scale any error here, 0.1 eV is 9.6% of this crystal's gap in HSE06. The tests and other runs of ours that the methods' notes cite mostly used earlier builds of the programs."], "on r²SCAN+rVV10": ["Aligned by the mean electrostatic potential, HSE06's valence-band top lies 0.17 eV below r²SCAN+rVV10's, and its conduction-band bottom 0.13 eV above r²SCAN+rVV10's, whose gap is 0.74 eV with the supercell's settings. Unless it is said below, a deep level stays put while those edges move, so its depth changes by that edge's shift.", "With r²SCAN+rVV10, VASP also ran the states that are stable or nearly so in a larger supercell, of 96 atoms whose images lie 14.6 Å apart, but at a charge of −1, a carrier that was held in the first cell didn't stay localised there by our test, which can be too strict. So they all keep the first cell's energies, of which that state's is less sure than usual. In the larger cell the trapped hole spread out. So it isn't settled that the hole traps itself, and its trapped structure may come from the first cell's small size.", "It isn't known whether the defect can turn positive.", "At a charge of −2, it has 4 As at 2.43 to 2.48 Å, where Al had 4 As at 2.47 Å. At a charge of −1 the defect has the localised hole. 43% of its orbital is on one As, with 13% in all on two more As nearby. The first As's bond to Li, of 2.45 Å, lengthens by 0.28 Å, and its 3 bonds to In, of 2.59 Å, lengthen by 0.02 Å. The As moves 0.32 Å relative to those neighbours.", "These energies put the crystal 8 meV per atom above its competing phases of other formulas, which is within the functional's error, so it is taken as level with them, which narrows the chemical potentials' range or fixes them.", "The following capture's numbers are only for information, and aren't settled, since the energy of one of its two charges isn't. At a charge of −1 the defect can capture an electron from the conduction-band bottom, which frees 0.74 eV. The atoms then move, by 4.1 amu^½ Å in mass-weighted distance, and give 0.32 eV to phonons, so the emission peaks at 0.42 eV. Of that relaxation, 0.06 eV is the correction for the cell's size, mostly for the ions' polarisation beyond it. The motion and its forces are only those within the cell. By the forces that set off that motion, the phonons' mean energy is 25 meV, and so the Huang–Rhys factor is 13. That makes the band 0.21 eV wide at half its height in the cold, and 0.32 eV at 300 K. The two states' parabolas cross 0.13 eV up, which is the classical barrier to capture without light. Any error in HSE06's gap passes into these energies.", "At a charge of −1 the hole was trapped only in the first supercell, so it may be shallow, and that charge's energy and levels aren't settled. Whether a charge more positive than −1 is stable isn't known, since that turns on an energy that this method can't give.", "These numbers aren't settled, and are only for information. With the Fermi level at the valence-band top, the formation energy came out at 2.13 eV or less at a charge of 0 and 2.17 eV at −1. A bound isn't a run's energy, but that of the next charge with a weakly bound carrier added. A localised carrier's energy is from an orbital of the distorted cell without it, and moves with its band edge from r²SCAN to HSE06. Counted from the valence-band top, the runs put the level (−1/−2) at 0.29 eV.", "The chemical potentials rest on energies at 0 K in r²SCAN+rVV10, by our DFT code, of the elements, the host and any competing phases, each relaxed within its symmetry and searched for lower magnetic states in small cells. Those phases were picked from lists of known and predicted crystals by earlier calculations and learned potentials' estimates, so one may have been missed. Unmeasured cells that seem to be only the host with a little of the guest weren't counted.", "The potentials depend on a compound of which our lists have no measured structure. If it isn't really so stable, the defect would usually cost less."], "on HSE06": ["Our DFT code then relaxed the perfect cell and two of the defect's structures in HSE06, on the same lattice but without dispersion forces. The perfect cell's atoms hardly moved. The valence-band top and the gap of 1.04 eV are HSE06's by our DFT code for the crystal's own cell, whose atoms were relaxed likewise, but on a k-mesh and with its symmetry kept. That hardly changed the gap.", "At each structure's end our DFT code searched for a lower electronic state, with the net spin free. The atoms were held in that search, so it can miss a state that is lower only once they have moved. For the states that count it found none more than 0.03 eV lower.", "With r²SCAN+rVV10, VASP also ran the states that are stable or nearly so in a larger supercell, of 96 atoms whose images lie 14.6 Å apart, but at a charge of −1, a carrier that was held in the first cell didn't stay localised there by our test, which can be too strict. So they all keep the first cell's energies, of which that state's is less sure than usual.", "As the Fermi level rises through the gap, the defect's charge goes from 0 to −1, then −2. (0/−1) isn't settled: at a charge of 0, a further hole may well be held like the one before it, but this method can't show by how much. (−1/−2) lies 0.18 eV above the valence-band top and 0.86 eV below the conduction-band bottom. It isn't known whether the defect can turn positive.", "Counting from the valence-band top, the study from r²SCAN+rVV10's energies, in the same gap, has (0/−1) not settled; (−1/−2) at 0.29 eV. That study's energy at a charge of −1 isn't plain r²SCAN's, whose self-interaction tends to spread a carrier. The trapped hole's energy is taken from its orbital, as calculated in the same structure without that carrier. Not all of that study's levels are settled.", "At a charge of −2, it has 4 As at 2.45 to 2.49 Å, where Al had 4 As at 2.47 Å. At a charge of −1, with one unpaired electron and 50% of the atoms' spin on one As, it has 4 As at 2.44 to 2.73 Å, where Al had 4 As at 2.47 Å.", "The defect's own relaxation in HSE06 gained 0.00 eV at −1 and 0.01 eV at −2.", "At a charge of −1 the defect can capture an electron from the conduction-band bottom, which frees 0.86 eV. The atoms then move, by 4.0 amu^½ Å in mass-weighted distance, and give 0.33 eV to phonons, so the emission peaks at 0.53 eV. Of that relaxation, 0.06 eV is the correction for the cell's size, mostly for the ions' polarisation beyond it. The motion and its forces are only those within the cell. By the forces that set off that motion, the phonons' mean energy is 25 meV, and so the Huang–Rhys factor is 13. That makes the band 0.21 eV wide at half its height in the cold, and 0.32 eV at 300 K. The two states' parabolas cross 0.21 eV up, which is the classical barrier to capture without light. Any error in HSE06's gap passes into these energies. Stiff modes rule the phonons' mean energy, so the Huang–Rhys factor is a lower bound. This hybrid's light, as it's calculated here, wasn't checked against measurement. In r²SCAN+rVV10 a carrier at a charge of −1 didn't stay localised in the larger supercell. The hybrid wasn't run there, so the first cell's small size may be what holds its own, and this capture's numbers are less sure. This capture's relaxation rests on one k-point in the first supercell, and has no usable check on more. ", "The search can miss holes that are trapped on separate anions, and the hybrid was given a further start for them only where its notes say so, on one choice of atoms. So a state with several holes may lie lower than any here, by some tenths of an eV or more, which would move or add levels on the valence band's side."], "on DD-RSH-CAM": ["Our DFT code then relaxed the perfect cell and two of the defect's structures in DD-RSH-CAM, on the same lattice but without dispersion forces. The perfect cell's atoms hardly moved. That hardly changed the gap. DD-RSH-CAM's share of exact exchange falls from 100% at short range to 9% at long range, which is the inverse of the crystal's electronic permittivity, and is half way between at 0.4 Å.", "At each structure's end our DFT code searched for a lower electronic state, with the net spin free. The atoms were held in that search, so it can miss a state that is lower only once they have moved. For the states that count it found none more than 0.03 eV lower.", "With r²SCAN+rVV10, VASP also ran the states that are stable or nearly so in a larger supercell, of 96 atoms whose images lie 14.6 Å apart, but at a charge of −1, a carrier that was held in the first cell didn't stay localised there by our test, which can be too strict. So they all keep the first cell's energies, of which that state's is less sure than usual.", "As the Fermi level rises through the gap, the defect's charge goes from 0 to −1, then −2. (0/−1) isn't settled: at a charge of 0, a further hole may well be held like the one before it, but this method can't show by how much. (−1/−2) lies 0.21 eV above the valence-band top and 0.94 eV below the conduction-band bottom. It isn't known whether the defect can turn positive.", "Counting from the valence-band top, the study from r²SCAN+rVV10's energies, in HSE06's gap of 1.0 eV, has (0/−1) not settled; (−1/−2) at 0.29 eV. That puts (−1/−2) 0.74 eV below HSE06's conduction-band bottom. That study's energy at a charge of −1 isn't plain r²SCAN's, whose self-interaction tends to spread a carrier. The trapped hole's energy is taken from its orbital, as calculated in the same structure without that carrier. Not all of that study's levels are settled.", "At a charge of −2, it has 4 As at 2.44 to 2.48 Å, where Al had 4 As at 2.47 Å. At a charge of −1, with one unpaired electron and 48% of the atoms' spin on one As, it has 4 As at 2.44 to 2.73 Å, where Al had 4 As at 2.47 Å.", "The defect's own relaxation in DD-RSH-CAM gained 0.00 eV at −1 and 0.01 eV at −2.", "At a charge of −1 the defect can capture an electron from the conduction-band bottom, which frees 0.94 eV. The atoms then move, by 4.1 amu^½ Å in mass-weighted distance, and give 0.35 eV to phonons, so the emission peaks at 0.60 eV. Of that relaxation, 0.06 eV is the correction for the cell's size, mostly for the ions' polarisation beyond it. The motion and its forces are only those within the cell. By the forces that set off that motion, the phonons' mean energy is 24 meV, and so the Huang–Rhys factor is 14. That makes the band 0.22 eV wide at half its height in the cold, and 0.33 eV at 300 K. The two states' parabolas cross 0.26 eV up, which is the classical barrier to capture without light. Any error in DD-RSH-CAM's gap passes into these energies. Stiff modes rule the phonons' mean energy, so the Huang–Rhys factor is a lower bound. This hybrid's light, as it's calculated here, wasn't checked against measurement. In r²SCAN+rVV10 a carrier at a charge of −1 didn't stay localised in the larger supercell. The hybrid wasn't run there, so the first cell's small size may be what holds its own, and this capture's numbers are less sure. This capture's relaxation rests on one k-point in the first supercell, and has no usable check on more. ", "The search can miss holes that are trapped on separate anions, and the hybrid was given a further start for them only where its notes say so, on one choice of atoms. So a state with several holes may lie lower than any here, by some tenths of an eV or more, which would move or add levels on the valence band's side."]}, "run_times": ["HSE06 single point, with a search for lower states, in our DFT code, 2 runs (48 atoms): 180 to 203 s each on 8 vCPUs (Intel Xeon).", "HSE06 relaxation, with a search for lower states, in our DFT code, 3 runs (48 atoms): 176 to 226 s each on 8 vCPUs (AMD EPYC, Intel Xeon).", "HSE06 band edges of the host in our DFT code (8 atoms): 7 s on 16 vCPUs (AMD EPYC).", "HSE06 relaxation of the host's own cell in our DFT code (8 atoms): 22 s on 8 vCPUs (Intel Xeon).", "HSE06 band edges of the host in our DFT code (8 atoms): 18 s on 8 vCPUs (AMD EPYC).", "DD-RSH-CAM single point, with a search for lower states, in our DFT code, 2 runs (48 atoms): 79 to 281 s each on 8 vCPUs (AMD EPYC).", "DD-RSH-CAM relaxation, with a search for lower states, in our DFT code, 3 runs (48 atoms): 147 to 310 s each on 8 vCPUs (AMD EPYC, Intel Xeon).", "DD-RSH-CAM band edges of the host in our DFT code (8 atoms): 8 s on 16 vCPUs (AMD EPYC).", "DD-RSH-CAM relaxation of the host's own cell in our DFT code (8 atoms): 57 s on 8 vCPUs (Intel Xeon).", "DD-RSH-CAM band edges of the host in our DFT code (8 atoms): 63 s on 8 vCPUs (Intel Xeon).", "HSE06 single point of a reference in our DFT code, 2 runs (1 atoms): 7 to 11 s each on 8 vCPUs (AMD EPYC).", "r²SCAN+rVV10 single point, with a search for lower states, in our DFT code, 3 runs (48 atoms): 37 to 125 s each on 8 vCPUs (AMD EPYC, Intel Xeon).", "r²SCAN+rVV10 single point of a reference in our DFT code, 2 runs (1 atoms): 3 to 4 s each on 8 vCPUs (AMD EPYC)."]}